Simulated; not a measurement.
{"formula": "CePmCl5", "space_group": "P2_1/m", "property": "effective masses", "method": {"name": "r²SCAN+U without spin–orbit coupling or phonons, as the bare bands' conductivity masses, averaged over each edge's carriers at 300 K", "program": "Our DFT code and BoltzTraP2 26.3.1"}, "notes": ["A carrier's mass is the harmonic mean over directions.", "The distance to the next band is the least at one k-point, among the states within 0.1 eV of the edge.", "The masses are averaged over magnetic domains.", "A density-of-states mass is that of one band with both spins which would hold as many carriers.", "Real 4f levels, which are left out, can lie within the gap, and then take the place of a band edge.", "The moments are held in their order, which a real crystal may have lost at 300 K. Another order, even of nearly the same energy, can halve or double a heavy mass.", "Values are capped at 50 mₑ. A heavier mass is only rough, and the interpolation's noise can make it far too light.", "These masses can depend strongly on the U, and with the same U two codes differed by a quarter in one of our tests. Real carriers in such a crystal may hop as small polarons, which are left out.", "Coordinates of k are in the reciprocal axes of the conventional cell.", "The remaining notes are on the crystal's structure and ground state.", "Pm is calculated as trivalent, with its 4f electrons held in the core, so their moment and levels are left out. Its PAW file is pslibrary's, regenerated with an added f projector that was set by agreement with VASP.", "Going by its neighbours Nd and Sm, Pm is probably divalent in salts such as its diiodide, but is held trivalent here. This crystal's salt-forming anions can't take three electrons from each Pm, so it may really hold Pm²⁺, with another gap, volume and energy, or lie above a mixture that does.", "r²SCAN+U can choose the wrong magnetic order, or give one to a crystal that really has none."], "caution": "Some of these results are doubtful; see the notes after them.", "structure": {"cell": {"a": 7.348, "b": 4.076, "c": 12.719, "beta": 91.55}, "sites": [["Ce", "2e", 0.0614, 0.25, 0.3353], ["Pm", "2e", 0.5735, 0.25, 0.8428], ["Cl", "2e", 0.1524, 0.25, 0.5674], ["Cl", "2e", 0.3168, 0.25, 0.0135], ["Cl", "2e", 0.657, 0.25, 0.6285], ["Cl", "2e", 0.667, 0.25, 0.2248], ["Cl", "2e", 0.9525, 0.25, 0.8278]], "relaxed_in": "r²SCAN+U (U = 1 eV on Ce)", "starting_structure": "a calculated one from the Alexandria database"}, "values": {"electron_mass_mₑ": 19, "electron_masses_by_direction_mₑ": {"along b": 6.7, "at 2° from a": "over 50", "at 2° from the normal to the ab plane": "over 50"}, "electron_density_of_states_mass_mₑ": 11, "effective_density_of_conduction_states_at_300_K_per_cm3": 9.7e+20, "conduction_bottom_at": "Γ", "distance_to_the_next_conduction_band_of_its_spin_eV": 0.0, "distance_to_the_conduction_bottom_of_the_other_spin_eV": 0.17, "hole_mass_mₑ": 6.2, "hole_masses_by_direction_mₑ": {"at 2° from a": 3.2, "along b": 7.6, "at 2° from the normal to the ab plane": 22}, "hole_density_of_states_mass_mₑ": 6.3, "effective_density_of_valence_states_at_300_K_per_cm3": 4e+20, "valence_top_at": "near k = (0, 0.31, 0.4)", "distance_to_the_next_valence_band_of_its_spin_eV": 0.0, "distance_to_the_valence_top_of_the_other_spin_eV": "over 3"}, "ground_state": {"method": "r²SCAN+U", "program": "our DFT code", "energy_above_hull_meV_per_atom": 0, "magnetic_order_without_the_4f_moments_of_Pm": "ferromagnetic", "kind_of_order_is_decided_in_this_method": false}, "notes_on_the_results": {"notes": ["Electrons, whose edge lies at Γ: 6.73 mₑ along b, 100 at 2° from a and 490 at 2° from the normal to the ab plane, with a harmonic mean of 18.7. Their density-of-states mass, that of one band with both spins which would hold as many carriers as all their valleys do, is 11.4 mₑ. At the edge's own wavevector, the next band of its spin lies 0.02 eV higher. Among the states within 0.1 eV of the edge, that vertical distance falls to zero. The other spin's edge lies about 0.17 eV higher.", "Holes, whose edge lies at a point near k = (0, 0.31, 0.4): 3.24 mₑ at 2° from a, 7.56 along b and 22.4 at 2° from the normal to the ab plane, with a harmonic mean of 6.18. Their density-of-states mass, that of one band with both spins which would hold as many carriers as all their valleys do, is 6.29 mₑ. At the edge's own wavevector, the next band of its spin lies 0.07 eV lower. Among the states within 0.1 eV of the edge, that vertical distance falls to zero. The other spin's edge lies about 3.71 eV lower.", "HSE06 puts the conduction bottom in the other spin, so the electrons' masses may differ from these.", "The gap of these bands, 0.50 eV, is well under HSE06's, 1.00, so their edges may be other states than the real ones, or have other shapes.", "The conduction band may be cerium's 4f, which r²SCAN misplaces.", "The remaining notes are on the crystal's structure and ground state.", "The magnetic order is undecided, since the lowest states are too close to rank with confidence.", "An order of the f orbitals shifts atoms by up to 0.03 Å, which is averaged out in the structure that is given."], "on_the_method": {"known_error": "We have no test on magnets or on bands as narrow as its electrons' and holes', whose masses depend strongly on the functional and the U, and whose real carriers often hop as small polarons."}}, "run_times": {"this_property": ["Our DFT code, r²SCAN+U single point with band energies, 5 runs (14 atoms, 100 k-points, spin-polarised): from 2.0 min (bands at 21 k-points) to 5.0 min (bands at 299 k-points) on 16 vCPUs (Intel Xeon), summing to 18 min.", "BoltzTraP2, band interpolation and Boltzmann transport (14 atoms, 10 bands, 354 irreducible k-points): 9 s on 4 vCPUs (AMD EPYC).", "Together these used 4.8 vCPU-hours."]}}